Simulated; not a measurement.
{"series": "Bi on Si in 4H-SiC", "what_changes": "the dopant's concentration, and with it the shape of its ordered array", "about": "These values are gathered from the members' own records, and the series may have further members that aren't given here. A pair of members is compared in the methods that have both. The methods disagree on it if two put it in opposite orders, each by more than any stated margin, and it's otherwise too close to tell if one is within that margin. Signs are counted likewise. A percentage is null where the mean size is within the margin. Agreement between methods doesn't show that they're right.", "quantities": [{"quantity": "free electrons for each dopant, with holes negative", "methods_and_checks": ["Plane-wave PAW calculations in VASP 6.6.1 (our patched build) of ordered supercells with the undoped lattice, on r²SCAN's structures (with rVV10 in a layered host), with no spin–orbit coupling. Our own script unfolds their bands onto the host's."], "members": [{"member": "0.781% of the Si sites (3.8×10²⁰ cm⁻³)", "note": "It takes the site Si 2a, beside 4 C (quasi-cubic). Another site or form lies close, and the other methods might prefer it. In r²SCAN, TASK and LAK it has a moment. In TASK a band edge isn't well defined. In LAK other states lie between the host's edges, so the cell's own gap is narrower.", "r²SCAN": 0.0, "TASK": 0.0, "LAK": 0.0}, {"member": "1.56% of the Si sites (7.6×10²⁰ cm⁻³)", "note": "It takes the site Si 2a, beside 4 C (quasi-cubic). Another site or form lies close, and the other methods might prefer it. In HSE06 it has a moment. In r²SCAN its carriers are neither clearly free nor clearly bound. In r²SCAN a band edge isn't well defined. In HSE06 other states lie between the host's edges, so the cell's own gap is narrower.", "HSE06": 0.0, "TASK": 0.0, "LAK": 0.0}, {"member": "2.08% of the Si sites (1.0×10²¹ cm⁻³)", "note": "It takes the site Si 2a, beside 4 C (quasi-cubic). Another site or form lies close, and the other methods might prefer it. In LAK it has a moment. In r²SCAN its carriers are neither clearly free nor clearly bound.", "HSE06": 0.0, "TASK": 0.0, "LAK": 0.0}, {"member": "2.78% of the Si sites (1.3×10²¹ cm⁻³)", "note": "It takes the site Si 2a, beside 4 C (quasi-cubic). Another site or form lies close, and the other methods might prefer it. In HSE06, r²SCAN, TASK and LAK its carriers are neither clearly free nor clearly bound."}, {"member": "6.25% of the Si sites (3.0×10²¹ cm⁻³)", "note": "It takes the site Si 2a, beside 4 C (quasi-cubic). Another site or form lies close, and the other methods might prefer it. In r²SCAN, TASK and LAK its carriers are neither clearly free nor clearly bound. In HSE06, r²SCAN, TASK and LAK a band edge isn't well defined.", "HSE06": 1.0}], "agreement": {"margin": 0.15, "all methods": {"on_each_member's_sign": {"agree": 0, "disagree": 0, "too_close_to_tell": 3}, "on_each_pair's_order": {"agree": 0, "disagree": 0, "too_close_to_tell": 3}}, "LAK against TASK": {"on_each_member's_sign": {"agree": 0, "disagree": 0, "too_close_to_tell": 3}, "on_each_pair's_order": {"agree": 0, "disagree": 0, "too_close_to_tell": 3}, "mean_difference": 0.0, "mean_absolute_difference_as_percent_of_the_mean_size": null, "mean_absolute_difference_in_changes_between_members_as_percent_of_their_mean_size": null}, "HSE06 against TASK": {"on_each_member's_sign": {"agree": 0, "disagree": 0, "too_close_to_tell": 2}, "on_each_pair's_order": {"agree": 0, "disagree": 0, "too_close_to_tell": 1}, "mean_difference": 0.0, "mean_absolute_difference_as_percent_of_the_mean_size": null, "mean_absolute_difference_in_changes_between_members_as_percent_of_their_mean_size": null}}}, {"quantity": "the gap between the cell's own filled and empty bands, at the undoped lattice, in eV", "methods_and_checks": ["Plane-wave PAW calculations in VASP 6.6.1 (our patched build) of ordered supercells with the undoped lattice, on r²SCAN's structures (with rVV10 in a layered host), with no spin–orbit coupling. Our own script unfolds their bands onto the host's. It's over the k-points that were run, and counts the dopant's own bands. It's negative where they overlap, and isn't given where the carriers are clearly free or a band is partly filled."], "members": [{"member": "0.781% of the Si sites (3.8×10²⁰ cm⁻³)", "note": "It takes the site Si 2a, beside 4 C (quasi-cubic). Another site or form lies close, and the other methods might prefer it. In r²SCAN, TASK and LAK it has a moment. In TASK a band edge isn't well defined. In LAK other states lie between the host's edges, so the cell's own gap is narrower.", "LAK": 0.049}, {"member": "1.56% of the Si sites (7.6×10²⁰ cm⁻³)", "note": "It takes the site Si 2a, beside 4 C (quasi-cubic). Another site or form lies close, and the other methods might prefer it. In HSE06 it has a moment. In r²SCAN its carriers are neither clearly free nor clearly bound. In r²SCAN a band edge isn't well defined. In HSE06 other states lie between the host's edges, so the cell's own gap is narrower.", "HSE06": 0.008}, {"member": "2.08% of the Si sites (1.0×10²¹ cm⁻³)", "note": "It takes the site Si 2a, beside 4 C (quasi-cubic). Another site or form lies close, and the other methods might prefer it. In LAK it has a moment. In r²SCAN its carriers are neither clearly free nor clearly bound."}, {"member": "2.78% of the Si sites (1.3×10²¹ cm⁻³)", "note": "It takes the site Si 2a, beside 4 C (quasi-cubic). Another site or form lies close, and the other methods might prefer it. In HSE06, r²SCAN, TASK and LAK its carriers are neither clearly free nor clearly bound."}, {"member": "6.25% of the Si sites (3.0×10²¹ cm⁻³)", "note": "It takes the site Si 2a, beside 4 C (quasi-cubic). Another site or form lies close, and the other methods might prefer it. In r²SCAN, TASK and LAK its carriers are neither clearly free nor clearly bound. In HSE06, r²SCAN, TASK and LAK a band edge isn't well defined."}]}, {"quantity": "the change in the gap between the host's band edges, at the undoped lattice, in eV", "methods_and_checks": ["Plane-wave PAW calculations in VASP 6.6.1 (our patched build) of ordered supercells with the undoped lattice, on r²SCAN's structures (with rVV10 in a layered host), with no spin–orbit coupling. Our own script unfolds their bands onto the host's. None of these functionals has the carriers' dynamical screening, which narrows a real doped crystal's gap, and only the hybrid has part of their exchange. The gap's narrowing by carriers missed our check: for Si in β-Ga₂O₃ and Zn in GaAs, HSE06 gave only about 12% of that inferred from measurements, and the meta-GGAs about 5%. For 11 isovalent dopants in tetrahedral hosts and In₂O₃, HSE06's change of gap, with the lattice free, always had the measured sign, and a median error of 0.02 eV, or 18% (15 to 34% in the meta-GGAs). It missed our check on the differences between one host's dopants. The array's shape matters. For 147 dopants in two shapes of cell, scaled to one concentration, r²SCAN's change of gap differed by a median of 0.012 eV (28% of it), and for one in ten by over 0.04 eV, or more than its own size. The edges are the host's own, at Γ and at M, and each is the mean of any states that the dopant splits, at one k-point of the cell. Its own states, a split-off one or another valley may lie further into the gap."], "members": [{"member": "0.781% of the Si sites (3.8×10²⁰ cm⁻³)", "note": "It takes the site Si 2a, beside 4 C (quasi-cubic). Another site or form lies close, and the other methods might prefer it. In r²SCAN, TASK and LAK it has a moment. In TASK a band edge isn't well defined. In LAK other states lie between the host's edges, so the cell's own gap is narrower.", "r²SCAN": -0.001, "LAK": -0.005}, {"member": "1.56% of the Si sites (7.6×10²⁰ cm⁻³)", "note": "It takes the site Si 2a, beside 4 C (quasi-cubic). Another site or form lies close, and the other methods might prefer it. In HSE06 it has a moment. In r²SCAN its carriers are neither clearly free nor clearly bound. In r²SCAN a band edge isn't well defined. In HSE06 other states lie between the host's edges, so the cell's own gap is narrower.", "HSE06": -0.016, "TASK": -0.006, "LAK": -0.019}, {"member": "2.08% of the Si sites (1.0×10²¹ cm⁻³)", "note": "It takes the site Si 2a, beside 4 C (quasi-cubic). Another site or form lies close, and the other methods might prefer it. In LAK it has a moment. In r²SCAN its carriers are neither clearly free nor clearly bound.", "HSE06": -0.083, "r²SCAN": -0.07, "TASK": -0.079, "LAK": -0.086}, {"member": "2.78% of the Si sites (1.3×10²¹ cm⁻³)", "note": "It takes the site Si 2a, beside 4 C (quasi-cubic). Another site or form lies close, and the other methods might prefer it. In HSE06, r²SCAN, TASK and LAK its carriers are neither clearly free nor clearly bound.", "HSE06": -0.151, "r²SCAN": -0.123, "TASK": -0.137, "LAK": -0.153}, {"member": "6.25% of the Si sites (3.0×10²¹ cm⁻³)", "note": "It takes the site Si 2a, beside 4 C (quasi-cubic). Another site or form lies close, and the other methods might prefer it. In r²SCAN, TASK and LAK its carriers are neither clearly free nor clearly bound. In HSE06, r²SCAN, TASK and LAK a band edge isn't well defined."}], "agreement": {"margin": 0.01, "all methods": {"on_each_member's_sign": {"agree": 2, "disagree": 0, "too_close_to_tell": 2}, "on_each_pair's_order": {"agree": 5, "disagree": 0}}, "r²SCAN against LAK": {"on_each_member's_sign": {"agree": 2, "disagree": 0, "too_close_to_tell": 1}, "on_each_pair's_order": {"agree": 3, "disagree": 0}, "mean_difference": 0.0167, "mean_absolute_difference_as_percent_of_the_mean_size": 20.5, "mean_absolute_difference_in_changes_between_members_as_percent_of_their_mean_size": 17.6}, "HSE06 against LAK": {"on_each_member's_sign": {"agree": 3, "disagree": 0}, "on_each_pair's_order": {"agree": 3, "disagree": 0}, "mean_difference": 0.00267, "mean_absolute_difference_as_percent_of_the_mean_size": 3.1, "mean_absolute_difference_in_changes_between_members_as_percent_of_their_mean_size": 0.7}, "TASK against LAK": {"on_each_member's_sign": {"agree": 2, "disagree": 0, "too_close_to_tell": 1}, "on_each_pair's_order": {"agree": 3, "disagree": 0}, "mean_difference": 0.012, "mean_absolute_difference_as_percent_of_the_mean_size": 14.0, "mean_absolute_difference_in_changes_between_members_as_percent_of_their_mean_size": 6.7}}}, {"quantity": "the change in the gap once the lattice is free, in eV", "methods_and_checks": ["Plane-wave PAW calculations in VASP 6.6.1 (our patched build) of ordered supercells with the undoped lattice, on r²SCAN's structures (with rVV10 in a layered host), with no spin–orbit coupling. Our own script unfolds their bands onto the host's. None of these functionals has the carriers' dynamical screening, which narrows a real doped crystal's gap, and only the hybrid has part of their exchange. The gap's narrowing by carriers missed our check: for Si in β-Ga₂O₃ and Zn in GaAs, HSE06 gave only about 12% of that inferred from measurements, and the meta-GGAs about 5%. For 11 isovalent dopants in tetrahedral hosts and In₂O₃, HSE06's change of gap, with the lattice free, always had the measured sign, and a median error of 0.02 eV, or 18% (15 to 34% in the meta-GGAs). It missed our check on the differences between one host's dopants. The array's shape matters. For 147 dopants in two shapes of cell, scaled to one concentration, r²SCAN's change of gap differed by a median of 0.012 eV (28% of it), and for one in ten by over 0.04 eV, or more than its own size. The edges are the host's own, at Γ and at M, and each is the mean of any states that the dopant splits, at one k-point of the cell. Its own states, a split-off one or another valley may lie further into the gap. To that is added the undoped host's change of gap, in r²SCAN, under the strain that would free the doped cell."], "members": [{"member": "0.781% of the Si sites (3.8×10²⁰ cm⁻³)", "note": "It takes the site Si 2a, beside 4 C (quasi-cubic). Another site or form lies close, and the other methods might prefer it. In r²SCAN, TASK and LAK it has a moment. In TASK a band edge isn't well defined. In LAK other states lie between the host's edges, so the cell's own gap is narrower.", "r²SCAN": -0.004, "LAK": -0.008}, {"member": "1.56% of the Si sites (7.6×10²⁰ cm⁻³)", "note": "It takes the site Si 2a, beside 4 C (quasi-cubic). Another site or form lies close, and the other methods might prefer it. In HSE06 it has a moment. In r²SCAN its carriers are neither clearly free nor clearly bound. In r²SCAN a band edge isn't well defined. In HSE06 other states lie between the host's edges, so the cell's own gap is narrower.", "HSE06": -0.023, "TASK": -0.013, "LAK": -0.026}, {"member": "2.08% of the Si sites (1.0×10²¹ cm⁻³)", "note": "It takes the site Si 2a, beside 4 C (quasi-cubic). Another site or form lies close, and the other methods might prefer it. In LAK it has a moment. In r²SCAN its carriers are neither clearly free nor clearly bound.", "HSE06": -0.092, "r²SCAN": -0.079, "TASK": -0.088, "LAK": -0.095}, {"member": "2.78% of the Si sites (1.3×10²¹ cm⁻³)", "note": "It takes the site Si 2a, beside 4 C (quasi-cubic). Another site or form lies close, and the other methods might prefer it. In HSE06, r²SCAN, TASK and LAK its carriers are neither clearly free nor clearly bound.", "HSE06": -0.164, "r²SCAN": -0.136, "TASK": -0.151, "LAK": -0.167}, {"member": "6.25% of the Si sites (3.0×10²¹ cm⁻³)", "note": "It takes the site Si 2a, beside 4 C (quasi-cubic). Another site or form lies close, and the other methods might prefer it. In r²SCAN, TASK and LAK its carriers are neither clearly free nor clearly bound. In HSE06, r²SCAN, TASK and LAK a band edge isn't well defined."}], "agreement": {"margin": 0.01, "all methods": {"on_each_member's_sign": {"agree": 3, "disagree": 0, "too_close_to_tell": 1}, "on_each_pair's_order": {"agree": 5, "disagree": 0}}, "r²SCAN against LAK": {"on_each_member's_sign": {"agree": 2, "disagree": 0, "too_close_to_tell": 1}, "on_each_pair's_order": {"agree": 3, "disagree": 0}, "mean_difference": 0.017, "mean_absolute_difference_as_percent_of_the_mean_size": 18.9, "mean_absolute_difference_in_changes_between_members_as_percent_of_their_mean_size": 17.0}, "HSE06 against LAK": {"on_each_member's_sign": {"agree": 3, "disagree": 0}, "on_each_pair's_order": {"agree": 3, "disagree": 0}, "mean_difference": 0.003, "mean_absolute_difference_as_percent_of_the_mean_size": 3.1, "mean_absolute_difference_in_changes_between_members_as_percent_of_their_mean_size": 0.0}, "TASK against LAK": {"on_each_member's_sign": {"agree": 3, "disagree": 0}, "on_each_pair's_order": {"agree": 3, "disagree": 0}, "mean_difference": 0.012, "mean_absolute_difference_as_percent_of_the_mean_size": 12.5, "mean_absolute_difference_in_changes_between_members_as_percent_of_their_mean_size": 6.4}}}, {"quantity": "the lattice's mean linear strain over the dopants' density, in Å³", "methods_and_checks": ["r²SCAN in VASP 6.6.1 (our patched build): the stress of an ordered supercell, relaxed at the undoped lattice, over the host's stiffness. Against measured lattices, for 17 dopants in Si, Ge, diamond, GaAs, GaSb and two oxides, the median error in the strain over the dopants' density was 0.25 Å³, or 9%, with every sign right, which passed our check. In those oxides, Nb's in SrTiO₃ was 1% too large, and Sn's in In₂O₃ 37% too small. It has no layered host."], "members": [{"member": "0.781% of the Si sites (3.8×10²⁰ cm⁻³)", "note": "It takes the site Si 2a, beside 4 C (quasi-cubic). Another site or form lies close, and the other methods might prefer it. In r²SCAN, TASK and LAK it has a moment. In TASK a band edge isn't well defined. In LAK other states lie between the host's edges, so the cell's own gap is narrower.", "r²SCAN": 4.96}, {"member": "1.56% of the Si sites (7.6×10²⁰ cm⁻³)", "note": "It takes the site Si 2a, beside 4 C (quasi-cubic). Another site or form lies close, and the other methods might prefer it. In HSE06 it has a moment. In r²SCAN its carriers are neither clearly free nor clearly bound. In r²SCAN a band edge isn't well defined. In HSE06 other states lie between the host's edges, so the cell's own gap is narrower.", "r²SCAN": 4.91}, {"member": "2.08% of the Si sites (1.0×10²¹ cm⁻³)", "note": "It takes the site Si 2a, beside 4 C (quasi-cubic). Another site or form lies close, and the other methods might prefer it. In LAK it has a moment. In r²SCAN its carriers are neither clearly free nor clearly bound.", "r²SCAN": 4.93}, {"member": "2.78% of the Si sites (1.3×10²¹ cm⁻³)", "note": "It takes the site Si 2a, beside 4 C (quasi-cubic). Another site or form lies close, and the other methods might prefer it. In HSE06, r²SCAN, TASK and LAK its carriers are neither clearly free nor clearly bound.", "r²SCAN": 4.89}, {"member": "6.25% of the Si sites (3.0×10²¹ cm⁻³)", "note": "It takes the site Si 2a, beside 4 C (quasi-cubic). Another site or form lies close, and the other methods might prefer it. In r²SCAN, TASK and LAK its carriers are neither clearly free nor clearly bound. In HSE06, r²SCAN, TASK and LAK a band edge isn't well defined.", "r²SCAN": 4.96}]}]}